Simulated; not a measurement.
{"formula": "C15H24Cl2FeN24O8", "space_group": "R3", "property": "band gap", "method": {"name": "HSE06, without phonons or spin–orbit coupling, but for the values that name the coupling", "program": "dft", "known_error": "In our tests on eight compounds of Cr, Fe, Co or Ni without moments, HSE06's gap was always wider than the measured one, by 0.5 to 2.3 eV, about as much as it lay above plain r²SCAN's."}, "notes": ["If this gap lies between the filled and the empty d levels of Fe, HSE06 may overstate it, since in pyrite it sets such levels over 1 eV farther apart than GW does (Zhang and Jiang, 2021, Front. Chem. 9, 747972).", "Coordinates of k are in the reciprocal axes of the conventional cell."], "caution": "The crystal's structure or ground state is in some doubt; see the notes after the results.", "structure": {"cell": {"a": 11.263, "c": 19.298}, "sites": [["Fe", "3a", 0, 0, 0.0047], ["C", "9b", 0.0405, 0.7534, 0.4824], ["C", "9b", 0.0531, 0.5412, 0.6085], ["C", "9b", 0.1395, 0.3631, 0.2019], ["C", "9b", 0.1336, 0.3836, 0.731], ["C", "9b", 0.1946, 0.1426, 0.51], ["O", "3a", 0, 0, 0.2542], ["O", "3a", 0, 0, 0.7781], ["O", "9b", 0.0307, 0.1341, 0.3547], ["O", "9b", 0.1312, 0.1089, 0.6776], ["N", "9b", 0.0014, 0.3775, 0.4484], ["N", "9b", 0.0172, 0.8658, 0.9474], ["N", "9b", 0.0559, 0.2791, 0.1444], ["N", "9b", 0.0742, 0.6845, 0.5362], ["N", "9b", 0.0812, 0.1898, 0.1148], ["N", "9b", 0.1053, 0.7557, 0.8929], ["N", "9b", 0.1446, 0.0068, 0.0634], ["N", "9b", 0.1932, 0.7411, 0.5678], ["H", "9b", 0.0122, 0.4992, 0.3626], ["H", "9b", 0.01, 0.4495, 0.6394], ["H", "9b", 0.0395, 0.5161, 0.9068], ["H", "9b", 0.0209, 0.6744, 0.1072], ["H", "9b", 0.0326, 0.5292, 0.13], ["H", "9b", 0.0845, 0.4109, 0.2238], ["H", "9b", 0.1364, 0.0725, 0.4681], ["H", "9b", 0.1261, 0.1239, 0.5538], ["Cl", "3a", 0, 0, 0.3286], ["Cl", "3a", 0, 0, 0.7036]], "relaxed_in": "r²SCAN+rVV10", "starting_structure": "a measured one from the Crystallography Open Database"}, "values": {"band_gap_eV": 4.27, "gap_type": "direct", "valence_top_at": "Γ", "conduction_bottom_at": "Γ", "least_direct_gap_eV": 4.27, "band_gap_with_spin_orbit_eV": 4.25}, "ground_state": {"method": "r²SCAN+rVV10", "program": "dft", "energy_above_hull_meV_per_atom": 527, "band_gap_eV": 2.71, "magnetic_order": "none"}, "notes_on_the_results": {"notes": ["The valence bands are as high at the zone-boundary point k = (0.5, 0, 0.5), to within 0.01 eV.", "The gap with spin–orbit coupling is HSE06's, less the 0.02 eV that the coupling takes from the gap in r²SCAN on this structure.", "The remaining notes are on the crystal's structure and ground state.", "Its volume ends 8% smaller than in the measured structure from which it began.", "An atom of Fe has a shortest bond of 1.95 Å, against 2.20 in the starting structure. So it may have ended in a lower spin state than the real crystal's, and then the structure, moments and gap aren't the real one's."]}, "run_times": {"this_property": ["HSE06 single point with band energies (74 atoms, 3×3×3 k-mesh, bands at 3 k-points): 75 s on 32 vCPUs (AMD EPYC).", "r²SCAN single point, 2 runs (74 atoms): 13 s (3×3×3 k-mesh) and 23 s (4×4×4 k-mesh) on 16 vCPUs (AMD EPYC).", "r²SCAN single point with band energies, 2 runs (74 atoms, 3×3×3 k-mesh): 22 s (bands at 11 k-points) and 36 s (bands at 28 k-points) on 16 vCPUs (AMD EPYC).", "r²SCAN+SOC single point with band energies (74 atoms, 3×3×3 k-mesh, with a search for the band edges over many further k-points): 2.8 min on 16 vCPUs (AMD EPYC).", "Together these used 1.8 vCPU-hours.", "Of these, the runs added for a study of the band edges with spin–orbit coupling (methods run: r²SCAN, r²SCAN+SOC) used 70 vCPU-minutes.", "A calculation may also rest on runs that weren't added for it."]}}